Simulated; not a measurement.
{"formula": "TiSn9O20", "space_group": "C2/m", "property": "point defect", "of": {"defect": "interstitial Ti"}, "method": {"name": "r²SCAN supercell at one k-point, searched from several starting structures in PBEsol, relaxed in VASP, given its energies by single points in our DFT code, corrected for its size, and set against HSE06's band edges", "program": "VASP 6.6.1 for the supercells' structures, with our DFT code for their energies, our DFT code for the band edges and the permittivity, and pydefect 0.10.1 for the correction", "known_error": "This sort of defect wasn't checked systematically, but donors' levels deeper than 0.1 eV were 0.4 eV from measured ones on average, and anion vacancies' 0.6 eV; formation energies were 0.5 eV off for Schottky and Frenkel pairs, nearly all in halides, and a like calculation of neutral oxygen vacancies was 0.8 eV off. All those tests but the oxygen vacancies' had VASP's energies for the supercells, and not our DFT code's. The cells weren't relaxed again in our DFT code, which would usually change the energies only slightly. A capture's relaxation and emission peak are more sensitive to that."}, "notes": ["Charges from +4 to +2 were calculated, in a supercell of 90 atoms whose images lie 10.0 Å apart. There, at one mean-value k-point, away from Γ, VASP relaxed ten defect structures with PBEsol, and then, with r²SCAN, the best at each charge that the defect held. A relaxation stops, often at its first step in the second functional, once it is predicted to gain under 4 meV more in the first or 8 meV in the second, and that gain is counted. One that runs out of steps may have up to 50 meV left. The size correction (after Kumagai and Oba) uses a static permittivity of 12.7 to 17.0 by axis.", "Where Ti has a partly filled d or f shell, its levels are less sure, since r²SCAN misplaces such a shell.", "But for a few atoms, the crystal's cell is nearly 5 copies of a smaller one. The smaller cell's bands and phonon branches are folded into this one's zone, so a gap may be direct, or a state or mode lie at Γ, only by that folding.", "The remaining notes are on the crystal's structure and ground state.", "The gap in r²SCAN is typically 20 to 30% too narrow, by our tests."], "caution": "Some of these results are doubtful; see the notes after them.", "structure": {"cell": {"a": 14.379, "b": 6.705, "c": 7.425, "beta": 92.48}, "sites": [["Ti", "2a", 0, 0, 0], ["Sn", "2c", 0, 0, 0.5], ["Sn", "4i", 0.1976, 0, 0.1988], ["Sn", "4i", 0.1994, 0, 0.7015], ["Sn", "4i", 0.3992, 0, 0.4013], ["Sn", "4i", 0.4012, 0, 0.9022], ["O", "4g", 0, 0.2987, 0], ["O", "4i", 0.0565, 0, 0.2469], ["O", "4i", 0.1329, 0, 0.9428], ["O", "4i", 0.2599, 0, 0.4554], ["O", "4i", 0.338, 0, 0.1451], ["O", "4i", 0.4618, 0, 0.6567], ["O", "8j", 0.1009, 0.1946, 0.5952], ["O", "8j", 0.1999, 0.3056, 0.1976]], "relaxed_in": "r²SCAN", "starting_structure": "a calculated one from the Materials Project"}, "values": {"host_band_gap_eV": 3.27, "stable_charges": [4, 3, 2], "further_charges_may_be_stable": true, "transition_levels": [{"charges": "+4/+3", "above_valence_band_eV": 2.46, "below_conduction_band_eV": 0.81}, {"charges": "+3/+2", "above_valence_band_eV": null, "below_conduction_band_eV": null}], "formation_energy_with_fermi_level_at_valence_band_top_eV": {"+4": -7.3, "+3": -4.85, "+2": null}, "formation_energy_with_fermi_level_in_mid_gap_eV": -0.77, "growth_for_these_energies": {"favours_the_defect": "most", "chemical_potentials_from_elements_at_0_K_eV": {"Ti": -4.37}, "in_equilibrium_with": ["the phases into which the crystal would decompose, in its place", "elemental Sn", "solid SnO₂ from the Materials Project", "solid TiO₂ from the Materials Project"]}, "opposite_growth": {"chemical_potentials_from_elements_at_0_K_eV": {"Ti": -7.78}, "in_equilibrium_with": ["the phases into which the crystal would decompose, in its place", "O₂ gas at 1000 K and 1 bar", "solid TiO₂ from the Materials Project"], "adds_to_formation_energy_eV": 3.41}, "unpaired_electrons": {"+4": 0, "+3": 1}, "capture_of_a_carrier": {"charge_before": 3, "captures": "hole", "zero_phonon_line_eV": 2.46, "relaxation_energy_eV": null, "mean_phonon_energy_meV": null, "huang_rhys_factor": null, "classical_barrier_to_nonradiative_capture_eV": null, "emission_peak_if_radiative_eV": null, "emission_width_at_300_K_eV": null}}, "ground_state": {"method": "r²SCAN", "program": "our DFT code", "energy_above_hull_meV_per_atom": 11, "magnetic_order": "none"}, "notes_on_the_results": {"notes": ["Aligned by the mean electrostatic potential, HSE06's valence-band top lies 0.87 eV below r²SCAN's, and its conduction-band bottom 0.17 eV above r²SCAN's, whose gap is 2.23 eV with the supercell's settings. These values leave out spin–orbit coupling, which hardly changes the ground state's gap. Unless it is said below, a deep level stays put while those edges move, so its depth changes by that edge's shift.", "The formation energies and levels are from single points in our DFT code with r²SCAN, at the same k-point, on the structures that VASP relaxed: the perfect cell's and the defect's at charges of +4 and +3. The elements' energies are our DFT code's too, as the chemical potentials are. The structures, the spins, the orbitals that decide which states count, the band masses and the relaxation that follows a capture are VASP's. So are r²SCAN's own gap and band edges above, and the energy by which the perfect crystal traps a carrier, which therefore compares only roughly with the energies here. Any other structure's energy is VASP's, plus the two codes' difference at the nearest of those charges.", "The level (+3/+2) isn't given: a further electron may well be held like the one before it, but this method can't show how deeply. It isn't known whether the defect can turn negative.", "At a charge of +4, it has 4 O at 1.80 to 1.99 Å, and one Ti atom has moved 1.9 Å away from it. At a charge of +3, with one unpaired electron and 90% of the atoms' spin on two Ti, it has 6 O at 1.87 to 2.17 Å.", "These energies put the crystal 11 meV per atom above its competing phases of other formulas, which is within the functional's error, so it is taken as level with them, which narrows the chemical potentials' range or fixes them. From its element at 0 K, whatever else that would form, it costs 4.37 eV less.", "At a charge of +3 the defect can capture a hole from the valence-band top, which frees 2.46 eV. The energy that the atoms then give to phonons is too sensitive to the small forces that were left on the initial structure, so it isn't given, and nor is what follows from it. Any error in HSE06's gap passes into these energies. Transitions within Ti's own d or f shells weren't calculated. The hole is taken from its band's edge, though by this method it first traps itself in this crystal, by 0.32 eV, which would lower the zero-phonon line by as much.", "These further numbers aren't settled. A state at a charge of +2 isn't counted, since some of the charge is in a band. If it is counted, then by r²SCAN's own states, at +4, +3 and +2, (+3/+2) lies 0.07 eV inside the conduction band. A carrier in a wide orbital is counted from its band edge there, and moves with it from r²SCAN to HSE06. The energy of so spread an electron depends on the cell. At its one k-point, the perfect crystal's lowest empty level lies 0.61 eV above the conduction-band bottom.", "Whether a charge more negative than +2 is stable isn't known, since that turns on an energy that this method can't give.", "These numbers aren't settled, and are only for information. With the Fermi level at the valence-band top, the formation energy came out at −1.73 eV or less at a charge of +2, 1.47 eV or less at +1 and 4.72 eV or less at 0. A bound isn't a run's energy, but that of the next charge with a weakly bound carrier added.", "O₂ is taken as no richer than at 1000 K and 1 bar, and all else is at 0 K. With the Fermi level less than 1.83 eV above the valence-band top its energy is below zero, so it would form until it had pushed the Fermi level back.", "The size correction reaches 2.5 eV, so the energy at a charge of +4 and +3 is less sure. Each charge's spin was chosen at a k-point that splits degenerate levels, and in PBEsol unless another came close there, so a higher one may be the true one. Only its likeliest places were calculated, so a lower one may have been missed. Only the nearest neighbours are listed, so longer bonds may be left out. In such a compound of Ti, HSE06's gap may be too wide as well as too narrow, and the levels' depths err with it. The edges' error also passes into the formation energies of charged states, and of those with a shallow or localised carrier."]}, "run_times": {"this_property": ["Our DFT code, r²SCAN single point, 4 runs: from 18 s (30 atoms, 36 k-points) to 78 s (91 atoms, 1 k-point, spin-polarised, charged cell) on 4 vCPUs (Intel Xeon), summing to 2.9 min.", "Our DFT code, HSE06 single point (30 atoms, 36 k-points): 89 s on 16 vCPUs (AMD EPYC).", "Our DFT code, r²SCAN single point with band energies (30 atoms, 50 k-points, bands at 4 k-points): 29 s on 4 vCPUs (Intel Xeon Platinum 8488C).", "Our DFT code, r²SCAN DFPT Γ-point phonons, permittivity and Born charges with their ground state (30 atoms, 48 k-points, further k-points of its own for the field's response): 3.4 min on 16 vCPUs (AMD EPYC).", "pydefect, finite-size charge corrections, 15 runs: 2 to 4 s each on 4 vCPUs, summing to 42 s.", "Its runs, timed or not, include those on the perfect crystal, and any on an element, but not those behind its hull of competing phases."]}}